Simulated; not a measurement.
{"formula": "NaBeVO4", "space_group": "I-4", "property": "spin–orbit splittings at the band edges", "method": {"name": "r²SCAN with spin–orbit coupling", "program": "dft", "known_error": "In our tests on 11 semiconductors with no atom heavier than tellurium, r²SCAN's split-off energies were typically 5% under the measured ones (in Carrier and Wei, arXiv:cond-mat/0403409), while its gaps are usually too narrow, and its spin splittings have had only one test against measurement (Sakano et al., arXiv:1205.3005)."}, "notes": ["The bands, and so the gap, were made self-consistent with spin–orbit coupling, with no atom moved.", "Coordinates of k are in the reciprocal axes of the conventional cell.", "The remaining notes are on the crystal's structure and ground state.", "In a chromate or an alkali metal's vanadate, the gap in r²SCAN can be too wide, as four were by 15 to 23% in our tests."], "structure": {"cell": {"a": 4.905, "c": 7.45}, "sites": [["Na", "2a", 0, 0, 0], ["Be", "2c", 0, 0.5, 0.25], ["V", "2b", 0, 0, 0.5], ["O", "8g", 0.1291, 0.2585, 0.3719]], "relaxed_in": "r²SCAN", "starting_structure": "a calculated one from the Alexandria database"}, "values": {"r²SCAN_gap_without_the_coupling_eV": 4.04, "r²SCAN_gap_with_the_coupling_eV": 4.03, "valence_top_at": "Γ", "conduction_bottom_at": "near k = (0, 0, 0.67)", "valence_spin_splitting_meV": 0, "valence_spin_splitting_coefficient_α_eV_Å": "under 0.05", "conduction_spin_splitting_meV": 0}, "ground_state": {"method": "r²SCAN", "program": "dft", "energy_above_hull_meV_per_atom": 15, "magnetic_order": "none"}, "notes_on_the_results": {"notes": ["Without the coupling, neither edge is a threefold level that lies clear of the other bands, so no split-off energy is given.", "Spins at the valence edge: the band's two branches lie within 1 meV of each other. Near Γ they have no splitting that is linear in k, or one with a coefficient under 0.05 eV Å.", "Spins at the conduction edge: the band's two branches lie within 1 meV of each other. The edge is a valley away from the k-points at which time reversal makes them meet, so it has no linear coefficient."]}, "run_times": {"this_property": ["r²SCAN+SOC single point with band energies (7 atoms, 5×5×5 k-mesh, with a search for the band edges over many further k-points): 7 s on 16 vCPUs (Intel Xeon)."]}}